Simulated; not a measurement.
{"formula": "Ba3Zn2NpO9", "space_group": "P-3m1", "property": "Mössbauer parameters", "of": {"nucleus": "237Np"}, "method": {"name": "r²SCAN", "program": "dft", "known_error": "In our tests its isomer shifts missed 6 measured ones by 6 mm/s on average, of a range of 92."}, "notes": ["The parameters are for atoms at rest. They are calculated with harder PAW data than usual. Velocities are for the γ ray of 59.54 keV. The coupling is eQVzz, for the ground level's tabulated quadrupole moment Q of +3886 mb (Stone, IAEA, INDC(NDS)-0833, 2021).", "The isomer shift is against NpAl₂, from the density at the nucleus by a straight line that is fitted to the measured shifts of 6 sites. So few sites, of which only one is in a metal, make the known error itself unsure. The one of Np(VI) was missed by 16 mm/s when it was left out of the fit. We haven't compared this nucleus's calculated couplings with measured ones.", "Spin–orbit coupling is left out, which can move the gradients at and beside Np. In our tests it moved some heavy elements' by next to nothing, and Bi's in Bi₂Se₃ by over half.", "The gradients are those of the magnetic state, whose order, uneven filling of the orbitals or slight distortion can give a site a gradient or an asymmetry that the structure's symmetry forbids.", "The remaining notes are on the crystal's structure and ground state.", "Without a U, r²SCAN can turn an insulating oxide or halide with moments into a metal.", "r²SCAN can give a metal moments that are too large, or that the real one lacks, and can choose the wrong order."], "caution": "The crystal's structure or ground state is in some doubt; see the notes after the results.", "structure": {"cell": {"a": 5.807, "c": 7.307}, "sites": [["Ba", "1a", 0, 0, 0], ["Ba", "2d", "1/3", "2/3", 0.3029], ["Zn", "2d", "1/3", "2/3", 0.8483], ["Np", "1b", 0, 0, 0.5], ["O", "3e", 0.5, 0, 0], ["O", "6i", 0.1629, 0.8371, 0.6602]], "relaxed_in": "r²SCAN", "starting_structure": "a calculated one from the Alexandria database"}, "values": {"sites": {"Np": {"isomer_shift_mm_per_s": -81, "quadrupole_coupling_mm_per_s": null}}}, "ground_state": {"method": "r²SCAN", "program": "dft", "energy_above_hull_meV_per_atom": 74, "magnetic_order": "ferromagnetic", "kind_of_order_is_decided_in_this_method": false}, "notes_on_the_results": {"notes": ["At Np the calculation gives a quadrupole coupling eQVzz of −11.43 mm/s, from Vzz = −5.84 along c and η = 0, with Vzz in 10²¹ V/m².", "No quadrupole coupling is given as a value, since the f shell may be partly filled, and this calculation can't be relied on for which of its orbitals are filled.", "No hyperfine field is given, since at Np it usually comes mostly from the 5f electrons' orbital moment, which needs spin–orbit coupling.", "The remaining notes are on the crystal's structure and ground state.", "The magnetic order is undecided, since the lowest states are too close to rank with confidence.", "Spin–orbit coupling takes the ground state's density of states at the Fermi level from 0.13 to 0.19 per eV per atom."]}, "run_times": {"this_property": ["r²SCAN single point with electric field gradients, 2 runs (15 atoms, spin-polarised, 800 eV cutoff): 51 s (525 k-points) and 80 s (972 k-points) on 16 vCPUs (Intel Xeon)."]}}